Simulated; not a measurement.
{"formula": "FrCuPaS3", "space_group": "Cmcm", "property": "band gap", "method": {"name": "HSE06, without phonons or spin–orbit coupling", "program": "dft", "known_error": "We have no test on such magnets, and in our tests on four magnetic dioxides of actinides HSE06 missed the measured gap by 0.3 eV on average."}, "notes": ["Whether the gap is direct is judged in the zone of the magnetic cell, which is twice as large as the crystal's primitive cell and folds its bands.", "Spin–orbit coupling, which is left out, splits a partly filled f shell, and may change this gap markedly.", "The remaining notes are on the crystal's structure and ground state.", "Nearly all the compounds of Fr from which the hull is built are copies of like elements' compounds, so a missing competing phase is likelier than usual.", "Few compounds of Pa have been made, so a missing competing phase is likelier than usual.", "A partly filled 5f shell has several states in r²SCAN, and a calculation can end in one that is up to 0.1 eV per atom above the lowest, with another gap and another ranking of the magnetic orders.", "r²SCAN puts the filled 5f levels of protactinium too high and the empty ones too low, so the real gap may be much wider than r²SCAN's.", "r²SCAN+rVV10 can choose the wrong magnetic order, or give one to a crystal that really has none."], "caution": "The crystal's structure or ground state is in some doubt; see the notes after the results.", "values": {"band_gap_eV": 2.25, "gap_type": "indirect, but nearly direct", "least_direct_gap_eV": 2.26, "band_gap_with_spin_orbit_eV": null}, "structure": {"cell": {"a": 4.044, "b": 15.476, "c": 10.437}, "sites": [["Fr", "4c", 0, 0.2604, 0.25], ["Cu", "4c", 0, 0.5346, 0.25], ["Pa", "4a", 0, 0, 0], ["S", "4c", 0, 0.9497, 0.25], ["S", "8f", 0, 0.3871, 0.5614]], "relaxed_in": "r²SCAN+rVV10", "starting_structure": "a guess, made by putting other elements into another crystal's structure, with its cell estimated from like compounds, by learned potentials and a fit to DFT's volumes"}, "ground_state": {"method": "r²SCAN+rVV10", "program": "dft", "energy_above_hull_meV_per_atom": 0, "band_gap_eV": 0.72, "band_gap_with_spin_orbit_eV": 0.58, "magnetic_order": "antiferromagnetic"}, "notes_on_the_results": {"notes": ["HSE06 with spin–orbit coupling isn't set up here for magnets. The change that the coupling makes in r²SCAN+rVV10 would leave a gap of 2.10 eV, but what it does to this partly filled shell there needn't hold in HSE06.", "The remaining notes are on the crystal's structure and ground state.", "The ground state's moments on protactinium are the spins alone, without the orbital moments that spin–orbit coupling brings. The real moments on protactinium, and their order, may be quite different, or they may vanish.", "The ground state's band edges weren't searched for again with spin–orbit coupling, so its gap with that may be too wide."]}, "run_times": {"this_property": ["HSE06 single point with band energies, with its SCF unconverged, 2 runs (24 atoms, 6 k-points, bands at 3 k-points, spin-polarised): 2.8 to 4.1 min each on 32 vCPUs (Intel Xeon).", "PBEsol+U single point, 2 runs (24 atoms, 4 k-points, spin-polarised): 60 s to 8.7 min each on 4 vCPUs (Intel Xeon).", "PBEsol+U search for the lowest filling of the orbitals (24 atoms, 4 k-points, spin-polarised, light settings): 2.6 min on 4 vCPUs (Intel Xeon).", "HSE06 single point with band energies (24 atoms, 6 k-points, bands at 3 k-points, spin-polarised): 9.6 min on 32 vCPUs (Intel Xeon).", "Together these used 9.6 vCPU-hours."]}}